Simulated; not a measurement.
{"formula": "La3Rh3Ga8", "space_group": "Immm", "property": "electric field gradients and quadrupole couplings", "method": {"name": "r²SCAN", "program": "dft", "known_error": "In our tests on 74 crystals, 83 quadrupole couplings of various elements lay typically 10% from the measured ones, and within 25% four times in five, though small ones can be far off."}, "notes": ["The gradients are for atoms at rest. Vzz is the tensor's principal value of largest size. A coupling is the size of eQVzz/h, for the isotope's tabulated quadrupole moment Q (Stone, IAEA, INDC(NDS)-0833, 2021). A site's number counts its element's sites in the structure's order."], "caution": "Some of these results are doubtful; see the notes after them.", "structure": {"cell": {"a": 4.305, "b": 10.018, "c": 12.511}, "sites": [["La", "2a", 0, 0, 0], ["La", "4i", 0, 0, 0.3292], ["Rh", "2d", 0.5, 0, 0.5], ["Rh", "4h", 0, 0.2248, 0.5], ["Ga", "8l", 0, 0.2812, 0.12], ["Ga", "8l", 0, 0.3637, 0.3284]], "relaxed_in": "r²SCAN", "starting_structure": "a calculated one from the Alexandria database"}, "values": {"sites": {"La1": {"Vzz_1e21_V_per_m2": -6.68, "asymmetry": 0.79, "isotope": "139La", "quadrupole_coupling_size_MHz": 33.3, "highest_NQR_line_MHz": 6.66}, "La2": {"Vzz_1e21_V_per_m2": -4.76, "asymmetry": 0.96, "isotope": "139La", "quadrupole_coupling_size_MHz": 23.7, "highest_NQR_line_MHz": 4.58}, "Rh1": {"Vzz_1e21_V_per_m2": -7.37, "asymmetry": 0.35}, "Rh2": {"Vzz_1e21_V_per_m2": 4.32, "asymmetry": 0.68}, "Ga1": {"Vzz_1e21_V_per_m2": 2.78, "asymmetry": 0.66, "Vzz_axis": "at 56° to its shortest bond (to Rh)", "isotope": "69Ga", "quadrupole_coupling_size_MHz": 11.5, "highest_NQR_line_MHz": 6.14}, "Ga2": {"Vzz_1e21_V_per_m2": -5.91, "asymmetry": 0.57, "Vzz_axis": "towards a neighbouring Rh", "isotope": "69Ga", "quadrupole_coupling_size_MHz": 24.4, "highest_NQR_line_MHz": 12.9}}}, "ground_state": {"method": "r²SCAN", "program": "dft", "energy_above_hull_meV_per_atom": 69, "magnetic_order": "none"}, "notes_on_the_results": {"notes": ["By Löwdin's projections, Ga1's p orbital along the axis of Vzz holds 0.70 electrons, and the two across it 0.76 each on average; Ga2's p orbital along the axis of Vzz holds 0.77 electrons, and the two across it 0.69 each on average. These counts move charge from anions to cations, so they compare only between sites with like neighbours, and to about 0.03 electron. In our tests an imbalance of under 0.2 electron followed the gradient poorly.", "At La1, La2, Rh1 and Rh2, a coarser mesh of k-points may change the gradient by up to a quarter, or by 0.04 × 10²¹ V/m² where it is small.", "Where the asymmetry is near 1, Vzz's sign and axis say little."]}, "run_times": {"this_property": ["r²SCAN single point with electric field gradients, 2 runs (14 atoms): 12 s (324 k-points) and 18 s (675 k-points) on 16 vCPUs (AMD EPYC).", "r²SCAN single point (14 atoms, 324 k-points): 16 s on 16 vCPUs (AMD EPYC).", "Together these used 12 vCPU-minutes."]}}